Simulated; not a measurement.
{"formula": "Pt4Cu3Ga", "space_group": "P4/mmm", "property": "optical response and colour of a metal", "method": {"name": "r²SCAN", "program": "dft", "known_error": "In our tests on 21 metals, its reflectance near 633 nm missed the measured one by 4 percentage points in the median, but by 19 to 28 in copper, TiN and AuAl₂, and in an earlier test by 38 in VN."}, "notes": ["The spectrum is that of independent particles, without local fields or spin–orbit coupling. The free electrons' damping isn't calculated, but taken as 0.1 eV. The transitions between bands are smeared by 0.1 eV, and their lifetimes, which would smooth peaks and dips, are left out.", "A reflectance is a flat surface's at normal incidence, and the colour is that of its mirror reflection in daylight. They and ε are means over polarisations. The film is free-standing and has that mean ε, and the sunlight is AM1.5G. The sphere is far smaller than the wavelength, and a value for a range is a mean over photon energy.", "r²SCAN puts the filled d bands of Cu too high, so any transitions from them begin too low, in a true metal by some tenths of an eV.", "The lowest plasmon is taken as the first energy at which ε₁ rises through zero with an ε₂ under 2, or under 5 if that zero is sharp. The strongest peak of energy loss can lie far higher. Over 8 eV ε₁ often grazes zero, so the plasmon can be many eV wide, and another zero could have counted. Its energy hasn't been tested against measurement."], "caution": "The crystal's structure or ground state is in some doubt; see the notes after the results.", "structure": {"cell": {"a": 4.259, "c": 5.999}, "sites": [["Pt", "4i", 0, 0.5, 0.2507], ["Cu", "1a", 0, 0, 0], ["Cu", "1b", 0, 0, 0.5], ["Cu", "1c", 0.5, 0.5, 0], ["Ga", "1d", 0.5, 0.5, 0.5]], "relaxed_in": "r²SCAN", "starting_structure": "a calculated one from the Alexandria database"}, "values": {"unscreened_plasma_energy_of_free_electrons_eV": 5.3, "polarisation_of_plasmon_and_onset": "none, as they are those of the mean ε", "lowest_plasmon_eV": 18.66, "interband_onset_eV": null, "reflectance_percent": {"450 nm": 52, "550 nm": 59, "633 nm": 64, "650 nm": 64}, "permittivity_at_633_nm": {"ε1": -9.1, "ε2": 22}, "interband_ε2": {"0.5 eV": 26, "0.75 eV": 32, "1 eV": 39, "1.25 eV": 37, "1.5 eV": 32, "2 eV": 20, "3 eV": 11, "5 eV": 5.8}, "plasmonic_quality_−ε1/ε2_at_633_nm": 0.42, "colour_CIELAB": {"L*": 82, "a*": 1, "b*": 7, "C*": 8}, "sunlight_absorbed_by_an_opaque_piece_percent": 38, "daylight_through_a_10_nm_film_percent": 25, "width_of_hyperbolic_range_eV": 0.0, "absorption_of_a_small_sphere_in_water_um2_per_um3": {"400 to 700 nm": 19, "700 to 1350 nm": 4.2}, "mean_interband_ε2_from_800_to_2500_nm": 34}, "ground_state": {"method": "r²SCAN", "program": "dft", "energy_above_hull_meV_per_atom": 13, "magnetic_order": "none"}, "notes_on_the_results": {"notes": ["The mean ε₁ first rises through zero at 4.75 eV, but with an ε₂ of 5.9 that is too damped to count as a plasmon. The lowest zero that is sharp, or has little loss, is the plasmon at 18.66 eV.", "Up to 8 eV, the mean ε₂ of the transitions between bands has local peaks of 39 at 1.0 eV and 6.8 at 6.1 eV. It is already over 1 at 0.3 eV, the lowest energy that is looked at, so no onset is given. A clear window, in which it stays under 1 just above the plasmon, is looked for only where the plasmon lies under 5 eV.", "The absorption of a small sphere of it in water has no strong, clear peak between 0.5 and 5 eV, but rises to 60 μm² per μm³ by 5 eV. The sphere's plasmon needs ε₁ near −3.5 and a small ε₂.", "From 3.50 eV to 3.72 eV, ε₁ is negative for one polarisation and positive for another. But to count as hyperbolic it has to be larger in size than ε₂ in both, and no such range is 0.05 eV wide. Within that stretch it comes nearest at 3.64 eV, where ε is −1.5 + 9.9i across c and 0.99 + 10i along c.", "The remaining notes are on the crystal's structure and ground state.", "Another structure of this formula, one built by analogy with a form of Pt₄Cu₃Al, in space group I4/mmm, lies 13 meV per atom below the crystal."]}, "run_times": {"this_property": ["r²SCAN single point with independent-particle optics (8 atoms, 490 k-points, 245-point k-mesh for the optics, 129 bands, k·p interpolation between the k-points): 2.2 min on 4 vCPUs (AMD EPYC)."]}}